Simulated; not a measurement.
{"formula": "MgIn2O4", "space_group": "P4_122", "property": "elastic stiffness", "method": {"name": "r²SCAN, from the stresses under strains of about 1% with the atoms relaxed, at 0 K", "program": "dft", "known_error": "In our tests of r²SCAN on semiconductors and insulators without moments, the bulk modulus was typically 6% from the measured one (167 crystals), and the shear modulus 4%, mostly too high (57)."}, "notes": ["The constants are the independent ones, in Voigt's notation, with x along a and y in the plane of a and b.", "The first three moduli are a polycrystal's, as Hill's means of Reuss's and Voigt's bounds, and they give the sound speeds and the Debye temperature. The hydrostatic bulk modulus is a single crystal's, in the limit of zero pressure. The minimum conductivity is Cahill's estimate of what vibrations alone would carry in the same solid fully disordered, at high temperature, and isn't the crystal's.", "An elastically stable crystal can still have unstable vibrations.", "The remaining notes are on the crystal's structure and ground state.", "The gap of an oxide of Zn, Cd, In or tetravalent Sn in r²SCAN is often half the real one."], "values": {"bulk_modulus_GPa": 155, "shear_modulus_GPa": 58.3, "young_modulus_GPa": 155, "poisson_ratio": 0.33, "elastically_stable": true, "elastic_constants_GPa": {"C11": 248, "C12": 85.0, "C13": 132, "C33": 204, "C44": 82.5, "C66": 34.5}, "density_g_per_cm3": 6.03, "hydrostatic_bulk_modulus_GPa": 155, "bulk_modulus_bounds_GPa": [155, 155], "shear_modulus_bounds_GPa": [53.3, 63.3], "universal_anisotropy_index": 0.93, "bulk_over_shear_modulus": 2.67, "young_moduli_along_x_y_z_GPa": [162, 162, 98.7], "linear_compressibilities_along_x_y_z_per_TPa": [2.17, 2.17, 2.08], "longitudinal_sound_speed_km_per_s": 6.22, "transverse_sound_speed_km_per_s": 3.11, "mean_sound_speed_km_per_s": 3.49, "debye_temperature_K": 447, "minimum_lattice_thermal_conductivity_W_per_m_K": 1.3}, "structure": {"cell": {"a": 6.278, "c": 8.883}, "sites": [["Mg", "4a", 0, 0.2371, 0], ["In", "4b", 0.5, 0.2374, 0], ["In", "4c", 0.2485, 0.2485, 0.375], ["O", "8d", 0.0137, 0.2434, 0.7644], ["O", "8d", 0.2447, 0.4752, 0.9946]], "relaxed_in": "r²SCAN", "starting_structure": "a calculated one from the Open Quantum Materials Database"}, "ground_state": {"method": "r²SCAN", "program": "dft", "energy_above_hull_meV_per_atom": 27, "magnetic_order": "none"}, "run_times": {"this_property": ["r²SCAN relaxation in a fixed cell for the elastic constants, 5 runs (28 atoms, 64 k-points): from 15 s (2 steps) to 32 s (4 steps) on 16 vCPUs (AMD EPYC), summing to 2.2 min."]}}